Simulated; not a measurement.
{"molecule": "Zr(OiPr)3", "what": "The cross section and rate for the ionisation of triisopropoxozirconium by electrons, with its polarisability, in the gas", "formula": "C9H21O3Zr", "ligands": {"OiPr": "isopropoxo"}, "about": "Each species is calculated as one molecule in vacuum, in its lowest form found. Molecules are chosen to fill series, and some have never been made.", "series": ["The ions of M(OiPr)3, in the gas", "The ions of ZrX3, in the gas", "The ions of ZrCl₃₋ₙ(OiPr)ₙ, in the gas", "The ions of Zr(OiPr)ₙ, in the gas"], "method": {"structure": "The lowest form found of the neutral, a doublet, from starts that the learned potential OrbMol-v2 proposed. It was relaxed in ωB97X-D3(BJ), in PySCF.", "cross_section": "The binary-encounter-Bethe (BEB) model of Kim and Rudd (Phys. Rev. A 50, 3954), a formula with no fitted constant, on the binding and kinetic energies of Hartree–Fock orbitals from PySCF 2.15.1. Those are in def2-TZVP. The level with the largest share (100%) of the orbital that ωB97X-D3(BJ)'s ion lacks is moved to ωB97M-V's vertical ionisation energy, as is any that lies above that, and the others keep Hartree–Fock's energies, which are often too deep. The rates depend strongly on those levels, so they're rougher than the peak. It's the total over all the ions that a collision gives, but leaves out excitation followed by autoionisation. Orbitals of like energies are listed together. Atoms beyond Ne have that basis uncontracted, and SBKJC core potentials, after Huo and Kim (Chem. Phys. Lett. 319, 576). Ionisation from those cores is left out.", "on_G₀W₀'s_levels": "The same sum, on ωB97X-D3(BJ)'s orbitals in that basis, with their binding energies from PySCF's G₀W₀ (density-fitted, by analytic continuation), and with no level moved. Each estimates a band of the photoelectron spectrum, without spin–orbit coupling, though beyond about 20 eV a real band often breaks up into satellites. Levels that DFT puts deeper than 40 eV only keep DFT's energies, and are marked so. A level's make-up is Löwdin's, in the free atoms' orbitals. Each spin has levels of its own, which only roughly stand for the ion's multiplets.", "dipole_and_polarisability": "ωB97M-V without its VV10 term, in PySCF, with all electrons in x2c-TZVPPall and diffuse functions. The polarisability is the electronic part alone, from the dipole in small static fields."}, "checks_against_measurements": ["On 1 measured peak cross section of a transition metal's compound, BEB on Hartree–Fock's levels is off by 0.30 Å² (2.0%), but that is too few to judge. BEB on G₀W₀'s levels is off by 9.7%.", "The rates, and the cross sections away from the peak, aren't checked.", "On 23 measured first photoelectron bands of transition metals' compounds (mostly closed shells), G₀W₀ is off by a mean of 0.25 eV (2.6%) and at most 0.7 eV, which passes the limit of 5% that was set beforehand. Their deeper levels aren't checked.", "On 16 measured polarisabilities (of hydrides, halides, three metallocenes and OsO4), ωB97M-V is off by a mean of 0.31 Å³ (3.6%), which passes the limit of 6% that was set beforehand, as do its trends. It had no case like this one, so this counts as unchecked."], "vertical_ionisation_energy_eV": {"ωB97M-V": 5.87, "PBE0-D3(BJ)": 5.87, "r²SCAN-D4": 5.87, "B2GP-PLYP-D3(BJ)": 5.79}, "Hartree–Fock_orbitals_[binding_eV,kinetic_eV,electrons]": [[7.0, 27.0, 1, "moved to the ionisation energy"], [11.3, 51.6, 4], [11.6, 45.8, 4], [11.7, 50.0, 4], [13.6, 34.6, 7], [13.9, 36.1, 5], [14.4, 37.2, 6], [14.5, 27.8, 6], [16.0, 35.2, 6], [16.6, 35.1, 6], [17.6, 34.7, 6], [21.3, 40.9, 6], [25.2, 35.1, 6], [27.8, 41.8, 6], [34.7, 67.0, 4], [35.5, 69.2, 2], [39.6, 42.0, 1], [41.6, 42.0, 5], [68.1, 27.6, 2], [305.6, 436.0, 18], [558.4, 794.4, 6]], "BEB_cross_section_Å²": {"8 eV": 0.559, "10 eV": 1.01, "12 eV": 1.55, "15 eV": 3.87, "20 eV": 10.5, "30 eV": 20.8, "50 eV": 29.9, "70 eV": 32.2, "100 eV": 31.9, "200 eV": 25.8, "500 eV": 15.4, "1000 eV": 9.39}, "its_peak": {"eV": 80, "Å²": 32.4}, "BEB_rate_coefficient_for_Maxwellian_electrons_m³_per_s": {"kT = 2 eV": {"value": 1.5e-15, "with_the_methods'_highest_and_lowest_ionisation_energies": [1.5e-15, 1.5e-15]}, "kT = 3 eV": {"value": 7.6e-15, "with_the_methods'_highest_and_lowest_ionisation_energies": [7.6e-15, 7.8e-15]}, "kT = 5 eV": {"value": 4.1e-14, "with_the_methods'_highest_and_lowest_ionisation_energies": [4.1e-14, 4.2e-14]}, "kT = 10 eV": {"value": 2.1e-13, "with_the_methods'_highest_and_lowest_ionisation_energies": [2.1e-13, 2.1e-13]}}, "on_G₀W₀'s_levels": {"G₀W₀_levels_[binding_eV,kinetic_eV,electrons,make-up]": [[5.9, 26.4, 1, "63% Zr 4d, 34% Zr 5s"], [9.9, 56.9, 3, "69% O 2p"], [10.0, 52.6, 1, "66% O 2p"], [10.4, 51.0, 8, "53% O 2p, 23% C 2p"], [12.8, 35.0, 12, "49% C 2p, 33% H 1s"], [13.4, 38.7, 6, "46% C 2p, 26% H 1s"], [13.7, 28.0, 6, "59% C 2p, 37% H 1s"], [14.7, 34.0, 6, "60% C 2p"], [15.3, 35.0, 6, "56% C 2p"], [16.1, 35.1, 6, "49% C 2p, 23% O 2p"], [19.0, 42.0, 4, "27% H 1s, 26% C 2s"], [19.2, 42.2, 2, "26% C 2s, 26% H 1s"], [22.4, 36.0, 6, "48% C 2s, 33% H 1s"], [24.1, 43.7, 6, "50% C 2s, 22% H 1s"], [29.6, 68.0, 6, "56% O 2s"], [35.4, 41.6, 1, "99% Zr 4p"], [36.5, 41.0, 5, "91% Zr 4p"], [60.0, 27.7, 2, "97% Zr 4s", "DFT's"], [279.7, 435.5, 18, "99% C 1s", "DFT's"], [522.2, 793.8, 6, "100% O 1s", "DFT's"]], "BEB_cross_section_Å²": {"8 eV": 0.538, "10 eV": 1.01, "12 eV": 2.33, "15 eV": 5.86, "20 eV": 14.0, "30 eV": 25.6, "50 eV": 35.3, "70 eV": 37.4, "100 eV": 36.6, "200 eV": 29.3, "500 eV": 17.3, "1000 eV": 10.5}, "its_peak": {"eV": 76, "Å²": 37.5}, "BEB_rate_coefficient_for_Maxwellian_electrons_m³_per_s": {"kT = 2 eV": 1.8e-15, "kT = 3 eV": 9.9e-15, "kT = 5 eV": 5.4e-14, "kT = 10 eV": 2.6e-13}, "agreement": "Its first level, at 5.94 eV, is 1% above ωB97M-V's vertical ionisation energy. Its peak is 16% above that on Hartree–Fock's levels, and its rate at kT = 3 eV is 31% above theirs."}, "in_ωB97M-V": {"dipole_moment_D": 0.18, "mean_polarisability_Å³": 27.1}, "atoms_in_ωB97X-D3(BJ)_Å": "Zr 0.000 0.000 0.000; C -1.796 -2.793 2.329; C -1.639 -1.299 2.599; C -2.983 -0.594 2.756; O -0.910 -0.699 1.556; H -2.325 -3.292 3.156; H -0.809 -3.267 2.211; H -2.369 -2.951 1.401; H -1.060 -1.167 3.533; H -3.581 -0.710 1.838; H -3.554 -1.014 3.600; H -2.833 0.482 2.938; C 1.717 -1.025 -3.510; C 1.056 -1.949 -2.492; C 2.010 -3.024 -1.977; O 0.569 -1.193 -1.409; H 2.583 -0.518 -3.055; H 2.067 -1.590 -4.390; H 1.005 -0.257 -3.851; H 0.191 -2.446 -2.971; H 1.504 -3.664 -1.238; H 2.369 -3.660 -2.802; H 2.882 -2.555 -1.492; C 0.050 3.669 -1.825; C 0.276 3.305 -0.360; C -0.746 3.957 0.566; O 0.233 1.906 -0.208; H 0.797 3.173 -2.463; H 0.127 4.757 -1.978; H -0.953 3.341 -2.145; H 1.288 3.642 -0.064; H -1.764 3.634 0.292; H -0.559 3.664 1.611; H -0.699 5.055 0.498", "run_times": ["ωB97X-D3(BJ) relaxations of a neutral species, with its vibrations, and its single points in four functionals and with spin–orbit coupling, and its ions at that structure, its Hartree–Fock orbitals and its dipole in small fields, in PySCF (34 atoms): 3,748 s on 16 vCPUs (AMD EPYC).", "ωB97X-D3(BJ) single points of a neutral and its cation, with the neutral's Hartree–Fock orbitals and G0W0 levels, in PySCF (34 atoms): 1,098 s on 32 vCPUs (Intel Xeon)."]}